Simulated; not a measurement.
{"formula": "Zn4SeS3", "space_group": "R3m", "property": "Seebeck coefficient against doping and temperature", "of": {"carriers": "holes"}, "method": {"name": "Boltzmann equation at a constant relaxation time, on r²SCAN's bands with spin–orbit coupling", "program": "The DFT code and BoltzTraP2 26.3.1", "known_error": "In our only tests with gaps over 1 eV in r²SCAN, on three oxides and TiCoSb, whose gaps reach 2.2 eV, it fell short of all 14 measured coefficients, typically by a third. Our checks add no k-points between the lines that a note describes, so a value can occasionally be off by several times what they show, above all where many bands cross near an edge, as in a supercell."}, "notes": ["Each mass is that of one parabolic band with as many holes and the same conductivity or Seebeck coefficient.", "While one sign of carrier conducts, the coefficient depends on how the relaxation time changes with energy, and not on its length. The second set of values has scattering in proportion to the density of states, which in doped crystals missed measurements by more, nearly always falling short, and sometimes had the wrong sign.", "Doping only moves the Fermi level in the static crystal's bands, which is crude at 10²¹ per cm³. Phonon drag and polarons are left out, and whether the crystal can be so doped or so heated isn't calculated.", "The remaining notes are on the crystal's structure and ground state.", "The gap in r²SCAN is typically 20 to 30% too narrow, by our tests."], "caution": "Some of these results are doubtful; see the notes after them.", "values": {"net_doping_per_cm3": [1e+18, 1e+19, 1e+20, 1e+21], "seebeck_coefficient_microvolt_per_K": {"300 K": [454, 258, 84, 33], "600 K": [542, 346, 166, 65], "900 K": [610, 413, 228, 94]}, "seebeck_coefficient_with_scattering_by_density_of_states_microvolt_per_K": {"300 K": [422, 226, 49, 24], "600 K": [496, 298, 112, 39], "900 K": [549, 352, 164, 52]}, "seebeck_coefficient_by_axis_microvolt_per_K": {"a": {"300 K": [454, 258, 84, 33], "600 K": [542, 346, 166, 62], "900 K": [609, 412, 226, 88]}, "c": {"300 K": [392, 202, 141, 95], "600 K": [618, 429, 290, 243], "900 K": [843, 647, 466, 283]}}, "conductivity_over_relaxation_time_1e18_per_ohm_m_s": {"300 K": [0.045, 0.44, 3.3, 23], "600 K": [0.034, 0.33, 2.9, 22], "900 K": [0.028, 0.28, 2.6, 22]}, "conductivity_over_relaxation_time_by_axis_1e18_per_ohm_m_s": {"a": {"300 K": [0.067, 0.65, 5.0, 34], "600 K": [0.05, 0.49, 4.3, 33], "900 K": [0.042, 0.42, 3.9, 32]}, "c": {"300 K": [0.00043, 0.0037, 0.019, 0.52], "600 K": [0.00031, 0.003, 0.031, 1.1], "900 K": [0.00054, 0.0055, 0.062, 2.0]}}, "fermi_level_below_the_valence_band_top_eV": {"300 K": [-0.08, -0.02, 0.08, 0.34], "600 K": [-0.22, -0.09, 0.05, 0.34], "900 K": [-0.37, -0.19, 0.0, 0.32]}, "conductivity_mass_in_electron_masses": {"300 K": [0.63, 0.65, 0.85, 1.2], "600 K": [0.84, 0.85, 0.98, 1.3], "900 K": [1.0, 1.0, 1.1, 1.3]}, "seebeck_mass_in_electron_masses": {"300 K": [0.74, 0.72, 0.63, 1.1], "600 K": [0.73, 0.73, 0.76, 1.1], "900 K": [0.83, 0.83, 0.87, 1.1]}, "highest_power_factor_over_relaxation_time_1e10_W_per_m_K2_s": {"300 K": 3.7, "600 K": 11, "900 K": 20}, "doping_at_that_power_factor_per_cm3": {"300 K": 6e+20, "600 K": 6e+20, "900 K": 7e+20}, "seebeck_coefficient_at_that_power_factor_microvolt_per_K": {"300 K": 51, "600 K": 86, "900 K": 112}, "with_a_coefficient_of_at_least_100_microvolt_per_K": {"highest_power_factor_over_relaxation_time_1e10_W_per_m_K2_s": {"300 K": 3.4, "600 K": 10}, "doping_at_that_power_factor_per_cm3": {"300 K": 3e+19, "600 K": 4e+20}, "seebeck_coefficient_at_that_power_factor_microvolt_per_K": {"300 K": 176, "600 K": 101}}, "gap_of_these_bands_eV": 2.03}, "structure": {"cell": {"a": 3.859, "c": 37.837}, "sites": [["Zn", "3a", 0, 0, 0], ["Zn", "3a", 0, 0, 0.2445], ["Zn", "3a", 0, 0, 0.4963], ["Zn", "3a", 0, 0, 0.748], ["Se", "3a", 0, 0, 0.3092], ["S", "3a", 0, 0, 0.0615], ["S", "3a", 0, 0, 0.558], ["S", "3a", 0, 0, 0.8097]], "relaxed_in": "r²SCAN", "starting_structure": "a calculated one from the Alexandria database"}, "ground_state": {"method": "r²SCAN", "program": "dft", "energy_above_hull_meV_per_atom": 10, "magnetic_order": "none"}, "notes_on_the_results": {"notes": ["The bands have a gap of 2.03 eV, against a gap of 2.14 eV without spin–orbit coupling.", "The sums count the calculated bands' states within 1.2 eV of the band edges, with BoltzTraP2's limit on the Fermi function's argument (fd._FD_XMAX) set to 60. For the second set, our script finds the mean squared velocity at each energy in bins of 0.005 meV, on up to eight randomly shifted k-meshes.", "BoltzTraP2 interpolated the bands from 429 k-points that symmetry leaves distinct, and misses further points near the edges by about 1 meV. The crystal's lattice planes lie up to 12.6 Å apart, so each k-point near a band edge was put on a line of 16 across the zone, at right angles to those planes. As a check, the sums were repeated with lines of half as many, and with a Fourier series that is smoother from one line to the next, each time with other random shifts. That changes the given tables of Seebeck coefficients and conductivities by 1% or less, with a coefficient's size taken as at least 86 μV/K and at most 500.", "The values without an axis are for grains of all orientations side by side. It can conduct under 5% as well along c as it does at best, so the coefficient there is of little use.", "The highest power factor is sought among the dopings of 10¹⁷ to 10²¹ per cm³ that give the coefficient the carriers' own sign, and leave the Fermi level within 0.5 eV of the gap. At 300 and 600 K its coefficient is under 100 μV/K in size, so the carriers' own conduction of heat would leave a poor thermoelectric."]}, "run_times": {"this_property": ["r²SCAN+SOC single point with band energies, 3 runs (8 atoms, 100 k-points): from 9 s (bands at 27 k-points) to 15 s (bands at 47 k-points) on 16 vCPUs (AMD EPYC), summing to 34 s.", "r²SCAN+SOC single point with band energies, 3 runs (8 atoms, 100 k-points): from 19 s (bands at 3 k-points) to 3.9 min (bands at 176 k-points) on 4 vCPUs, summing to 8.0 min.", "BoltzTraP2, band interpolation and Boltzmann transport, 3 runs (8 atoms, 20 bands): from 43 s (429 irreducible k-points) to 56 s (229 irreducible k-points) on 4 vCPUs (AMD EPYC), summing to 2.5 min.", "Together these used 51 vCPU-minutes."]}}